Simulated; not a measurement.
{"case": "In in place of Si at the interface of TiN(001) on Si(001)", "method": "The results below are calculated by density functional theory, and not measured. Each follows the name of its functional. The learned potential PET-MAD relaxed 181 starting structures. From its lowest, undistorted sites and displacements of the best, r²SCAN in our DFT code (PAW, 500 eV, Gaussian smearing of 0.1 eV) relaxed 24 to 0.02 eV/Å on a shifted 3×3 k-mesh, and gave the listed sites' values on 5×5. The slab has a dipole correction. Its two ends are held, at the distance that PET-MAD's relaxation or else the clean cell gave, unless r²SCAN's stress across it was over 0.3 GPa and so reset that. HSE06, also in our DFT code, ran on the whole cell at r²SCAN's structures. Its value is its difference from r²SCAN on 2×2, added to r²SCAN's. Taking that on 2×2 with another shift instead moves the energies and shifts that are given by up to 0.02 eV. For 3 of HSE06's sites our DFT code warned that a state with a gap or unpaired electrons might lie lower, which wasn't pursued. Band edges are the bulk crystal's in the same functional, placed in the cell by the potential at its atoms. For the lower density, only each region's lowest site, and any undistorted rival of a distorted one, were relaxed again by r²SCAN in a wider cell, with spin where they had it and values on 3×3. The meshes leave a change of under about 0.03 eV between the densities unresolved. A site has spin only where a moment is given. Nothing has spin–orbit coupling.", "check_against_measurements": "This method failed its check against measurements: r²SCAN missed 14 segregation and partition energies at silicides and germanides by 0.46 eV (root mean square), against 0.28 eV for guessing zero, though nearly all of those rest on one study each and about half weren't at equilibrium. Its shifts at the lowest site missed 22 measured changes in the effective barrier, mostly at unknown densities of dopant, by 0.26 eV, against 0.29 eV for guessing no change, and had the right sign for only 11 of the 15 that were 0.1 eV or more. No measurement tested the segregation energy from the semiconductor's interior, which site is lowest, the barriers themselves, or any value in HSE06 or at the lower density.", "numerical_checks": "In 24 cases at contacts, r²SCAN single points in VASP came within 0.08 eV of our DFT code's for one segregation energy each and any shift, and a finer k-mesh moved those by up to 0.04 eV. A longer search found no lower site for that energy but for a form of Se in Si that only a dense sheet can take. A slab thinner by a fifth moved four dopants' energies at one contact by up to 0.07 eV from the semiconductor's interior and 0.13 eV from the metal's.", "limits": "This is one ordered interface at 0 K, with one dopant atom in each cell. It has no steps, dislocations, vacancies, clusters or second phases, which can dominate a real sample, and nothing tests whether so much of the dopant would dissolve.", "interface": "Calculated figures here are r²SCAN's, unless another method is named. TiN (rock salt, space group Fm-3m, with a = 4.23 Å before straining) is laid with its (001) face on Si(001), and its [1 0 0] direction along the semiconductor's [3 1 0]. The semiconductor has r²SCAN's own lattice, and the contact is strained to fit it, by +1.7% both along that direction and across it. That leaves it under a mean tension of 7.1 GPa, which a relaxed film lacks. That stress lowers a dopant's energy inside the contact by about 0.22 eV for each 5 Å³ that it adds, and does the opposite for one that shrinks the crystal. This orientation was picked because it fits a small cell, and needn't be the one in which a real film grows. The Si ends in a plane of 5 Si, with 2 bonds between those atoms. The next plane has 8 Ti and 8 N, and the one over it 8 Ti and 8 N. The bonds from the semiconductor to the contact, up to 1.2 times the sum of the covalent radii, are 6 Si–Ti of 2.56 to 2.91 Å and 2 Si–N of 1.84 to 1.86 Å. The slab has 30 Å of the semiconductor under 15 Å of the contact. The contact's far face is held on the strained crystal's sites, and is bare. Hydrogen closes every bond of the semiconductor's far face. The learned potential PET-MAD searched over where the contact begins and how the two lie, and r²SCAN relaxed 2 of its lowest structures. The lowest of those was taken. Short anneals with that potential then found no lower arrangement of the same atoms, and in r²SCAN another is only 0.18 eV higher. The search may have missed a lower structure, and kept only abrupt ones, so any mixing or further reaction of the two crystals is left out. The structure wasn't compared with a measured one.", "definitions": "The segregation energy is that of the cell with In on the lowest site found at the interface, less that with it on the lowest found in one side's interior, both in place of Si. It is negative where the dopant prefers the interface, which reaches from about 4.0 Å under the boundary to 4.3 Å over it. The boundary is the height at which Si, below, meets TiN. The energies in sites count from that lowest site at the interface. Every cell is neutral and has one dopant, so in an interior too the dopants form a sheet. Its carriers can pass to the other side, 1 to 2 nm away, so that reference isn't a bulk crystal's at a set Fermi level. The shift is the doped cell's barrier for electrons less the clean cell's, from the electrostatic potential at the deep atoms of each side, so that it includes any band bending in the first 1 to 2 nm. The barrier for holes changes by as much the other way. A barrier lies between the Fermi level and a band edge of bulk Si, and is negative where the Fermi level is in that band. In was also tried as an interstitial, with DFT only where the potential put that near the lowest. Sites that replace different atoms are compared at the chemical potentials that the crystals Si and TiN set. It wasn't tried in place of Ti or N, where it may lie lower.", "warnings": ["HSE06 had a coarse k-mesh here, on which other contacts' shifts were up to about 0.1 eV off.", "Some of these results are doubtful; see the notes after them."], "dopant_density_in_1e14_per_cm2": 1.35, "segregation_energy_eV": {"from the interior of Si": {"r2SCAN": -1.7, "HSE06": -1.87}}, "electron_barrier_shift_eV": {"r2SCAN": 0.1, "HSE06": 0.13}, "lowest_site_at_the_interface": {"relaxed_in": "r2SCAN", "place": "the first atomic layer of Si", "sort": "in place of Si", "height_over_the_boundary_A": -1.2, "neighbours": "1 N at 2.39 Å and 3 Si at 2.57 to 2.85 Å", "replaces_atom": 105}, "barriers_eV": {"r2SCAN": {"clean": {"for electrons": 0.54, "for holes": 0.24}, "doped": {"for electrons": 0.64, "for holes": 0.14}}, "HSE06": {"clean": {"for electrons": 0.68, "for holes": 0.47}, "doped": {"for electrons": 0.81, "for holes": 0.34}}}, "at_a_lower_density_in_r2SCAN": {"dopant_density_in_1e14_per_cm2": 0.67, "segregation_energy_eV": {"from the interior of Si": -1.68}, "electron_barrier_shift_eV": 0.06, "neighbours_at_the_interface": "1 N at 2.37 Å and 3 Si at 2.56 to 2.84 Å"}, "sites": [{"relaxed_in": "r2SCAN", "place": "the interior of Si", "sort": "in place of Si", "height_over_the_boundary_A": -16.0, "neighbours": "4 Si at 2.53 Å", "replaces_atom": 54, "counts_as_the_interface": false, "energy_eV": {"r2SCAN": 1.7, "HSE06": 1.87}, "raises_the_upper_ends_levels_against_the_lowers_by_eV": {"r2SCAN": -0.23}}, {"relaxed_in": "r2SCAN", "place": "the seventh atomic layer of Si", "sort": "in place of Si", "height_over_the_boundary_A": -9.2, "neighbours": "4 Si at 2.53 to 2.54 Å", "replaces_atom": 69, "counts_as_the_interface": false, "energy_eV": {"r2SCAN": 1.64}, "raises_the_upper_ends_levels_against_the_lowers_by_eV": {"r2SCAN": -0.2}}, {"relaxed_in": "r2SCAN", "place": "the third atomic layer of Si", "sort": "in place of Si", "height_over_the_boundary_A": -3.5, "neighbours": "4 Si at 2.56 to 2.57 Å", "replaces_atom": 123, "counts_as_the_interface": true, "energy_eV": {"r2SCAN": 0.95, "HSE06": 1.01}, "electron_barrier_shift_eV": {"r2SCAN": 0.22, "HSE06": 0.39}}, {"relaxed_in": "r2SCAN", "place": "the second atomic layer of Si", "sort": "in place of Si", "height_over_the_boundary_A": -2.3, "neighbours": "4 Si at 2.55 to 2.58 Å", "replaces_atom": 109, "counts_as_the_interface": true, "energy_eV": {"r2SCAN": 0.74}, "electron_barrier_shift_eV": {"r2SCAN": 0.19}}, {"relaxed_in": "r2SCAN", "place": "the second atomic layer of Si", "sort": "in place of Si", "height_over_the_boundary_A": -2.2, "neighbours": "4 Si at 2.54 to 2.66 Å and 1 Ti at 3.42 Å", "replaces_atom": 114, "counts_as_the_interface": true, "energy_eV": {"r2SCAN": 0.75}, "electron_barrier_shift_eV": {"r2SCAN": 0.19}}, {"relaxed_in": "r2SCAN", "place": "the first atomic layer of Si", "sort": "in place of Si", "height_over_the_boundary_A": -1.4, "neighbours": "2 Si at 2.50 to 2.51 Å and 2 Ti at 2.98 to 3.00 Å", "replaces_atom": 120, "moved_off_that_site_A": 0.4, "counts_as_the_interface": true, "energy_eV": {"r2SCAN": 0.46}, "electron_barrier_shift_eV": {"r2SCAN": 0.08}}, {"relaxed_in": "r2SCAN", "place": "the first atomic layer of Si", "sort": "in place of Si", "height_over_the_boundary_A": -1.2, "neighbours": "1 N at 2.39 Å and 3 Si at 2.57 to 2.85 Å", "replaces_atom": 105, "counts_as_the_interface": true, "energy_eV": {"r2SCAN": 0.0, "HSE06": 0.0}, "electron_barrier_shift_eV": {"r2SCAN": 0.1, "HSE06": 0.13}}], "change_in_an_electrons_potential_energy": {"about": "In r²SCAN, with the dopant on that lowest site: the median over the other atoms in slices of 4 Å, against the deep atoms of Si.", "height_over_the_boundary_A": [-30, -26, -21, -18, -15, -11, -6, -3, 2, 6, 11, 15], "eV": [0.0, 0.0, 0.0, 0.0, 0.0, 0.0, 0.01, 0.02, -0.11, -0.1, -0.1, -0.1]}, "structures": {"about": "Cartesian positions in Å, both relaxed in r²SCAN. The doped one has the lowest site at the interface, and began from PET-MAD's relaxed structure. Atoms count from 1.", "cell": [[3.8496, 7.6993, 0.0], [-7.6993, 3.8496, 0.0], [0.0, 0.0, 61.0836]], "boundary_z": 38.74, "held_atoms": [1, 2, 9, 10, 17, 18, 25, 26, 33, 34, 41, 42, 43, 44, 45, 46, 47, 48, 49, 50, 180, 181, 182, 183, 190, 191, 192, 193, 200, 201, 202, 203, 210, 211, 212, 213, 220, 221, 222, 223, 230, 231, 232, 233, 240, 241, 242, 243, 250, 251, 252, 253], "clean": ["Si 1.914 4.133 7.873", "Si -3.861 3.785 9.159", "Si -3.861 5.714 10.517", "Si -1.936 1.902 11.876", "Si -1.936 3.827 13.236", "Si -3.861 11.524 14.596", "Si -0.011 1.899 15.957", "Si -1.936 9.599 17.317", "Si 1.914 7.982 7.873", "Si -3.861 7.634 9.159", "Si -3.861 9.564 10.517", "Si -1.936 5.752 11.876", "Si -1.936 7.677 13.236", "Si -0.011 3.824 14.596", "Si -0.011 5.749 15.957", "Si -5.786 5.750 17.317", "Si -1.936 4.133 7.873", "Si -3.861 11.484 9.159", "Si -0.011 1.864 10.517", "Si -1.936 9.601 11.876", "Si -5.786 3.827 13.236", "Si -0.011 7.674 14.596", "Si -0.011 9.599 15.957", "Si 1.914 5.750 17.317", "Si -1.936 7.982 7.873", "Si -0.011 3.785 9.159", "Si -0.011 5.714 10.518", "Si -5.786 5.752 11.876", "Si 1.914 3.827 13.236", "Si -3.861 3.824 14.596", "Si -3.861 5.749 15.957", "Si -1.936 1.900 17.317", "Si -5.786 4.133 7.873", "Si -0.011 7.634 9.159", "Si -0.011 9.563 10.517", "Si 1.914 5.752 11.876", "Si 1.914 7.677 13.236", "Si -3.861 7.674 14.596", "Si -3.861 9.599 15.957", "Si -1.936 5.750 17.317", "H 1.915 5.606 7.671", "H -5.786 7.416 6.500", "H -1.936 1.756 7.670", "H 1.914 7.415 6.500", "H -1.935 3.566 6.500", "H -1.937 5.606 7.671", "H -1.935 9.455 7.669", "H -1.936 7.415 6.500", "H -5.785 5.606 7.670", "H -5.785 3.566 6.500", "Si -5.786 3.825 18.677", "Si -0.011 7.674 20.039", "Si -0.011 9.599 21.399", "Si 1.915 5.751 22.760", "Si 1.915 7.676 24.121", "Si -3.861 7.675 25.482", "Si -3.862 9.599 26.844", "Si -1.931 5.741 28.196", "Si -1.934 7.659 29.558", "Si -0.016 3.816 30.934", "Si 1.914 3.825 18.678", "Si -3.861 3.825 20.038", "Si -3.861 5.749 21.398", "Si -1.936 1.901 22.760", "Si -1.936 3.825 24.122", "Si -3.859 11.525 25.483", "Si -0.005 1.902 26.842", "Si -1.939 9.595 28.207", "Si -5.783 3.824 29.566", "Si -0.009 7.675 30.918", "Si 1.913 7.675 18.677", "Si -3.861 7.674 20.038", "Si -3.861 9.600 21.397", "Si -1.937 5.749 22.760", "Si -1.938 7.676 24.118", "Si -0.008 3.824 25.478", "Si -0.011 5.751 26.834", "Si -5.781 5.755 28.209", "Si 1.908 3.840 29.565", "Si -3.853 3.817 30.923", "Si -1.936 3.825 18.677", "Si 3.838 7.675 20.037", "Si -0.012 1.901 21.398", "Si -1.937 9.600 22.758", "Si -5.787 3.825 24.118", "Si -0.014 7.677 25.477", "Si -0.017 9.600 26.839", "Si 1.908 5.758 28.200", "Si 1.912 7.689 29.554", "Si -3.861 7.680 30.913", "Si -1.936 7.675 18.678", "Si -0.011 3.826 20.038", "Si -0.011 5.750 21.400", "Si -5.786 5.750 22.758", "Si -5.783 7.674 24.118", "Si -3.864 3.826 25.480", "Si -3.860 5.749 26.842", "Si -1.937 1.904 28.191", "Si -1.932 3.818 29.560", "Si 3.833 7.691 30.916", "Si -0.006 5.750 32.273", "Si -5.789 5.695 33.697", "Si -5.741 7.621 35.017", "Si -3.733 3.901 36.482", "Si -2.963 5.871 37.786", "Si -0.008 9.591 32.292", "Si 1.953 5.672 33.599", "Si 1.962 7.546 34.968", "Si -3.819 7.685 36.459", "Si -4.519 9.461 37.886", "Si -3.897 5.752 32.265", "Si -1.945 1.863 33.666", "Si -1.974 3.901 34.882", "Si 3.793 7.596 36.510", "Si -0.721 1.951 37.392", "Si -3.832 9.616 32.261", "Si -1.969 5.829 33.581", "Si -1.963 7.769 34.954", "Si -0.063 3.838 36.191", "Si -0.361 5.757 37.490", "Si -0.013 1.894 32.314", "Si -1.927 9.694 33.662", "Si -5.761 3.837 35.187", "Si -0.009 7.681 36.215", "Si -3.103 1.850 37.394", "Ti -3.265 11.116 39.940", "N -3.273 6.156 39.576", "Ti -4.254 9.092 41.889", "N -4.216 4.264 41.935", "Ti -5.172 7.151 44.004", "N -1.339 10.040 44.079", "Ti -2.174 8.205 39.939", "N -2.282 3.321 39.925", "Ti -3.243 6.187 41.915", "N 0.590 9.084 41.991", "Ti -4.233 4.269 44.041", "N -0.373 7.150 44.073", "Ti 0.635 9.079 39.910", "N 0.604 4.201 39.901", "Ti -0.355 7.158 41.972", "N -0.377 2.329 41.990", "Ti -1.345 5.231 44.060", "N 2.508 8.107 44.085", "Ti 1.414 6.198 39.751", "N -6.136 5.215 39.842", "Ti 0.592 4.277 41.978", "N -3.269 11.005 41.937", "Ti -0.367 2.331 44.083", "N -4.231 9.076 44.028", "Ti -5.302 7.080 39.928", "N -1.349 10.057 39.869", "Ti -6.168 5.240 41.971", "N -2.304 8.118 41.919", "Ti -3.266 10.995 44.045", "N -3.260 6.191 44.039", "Ti -4.230 4.161 39.938", "N -0.396 7.240 39.908", "Ti -1.325 10.029 41.971", "N -1.330 5.224 41.949", "Ti -2.305 8.112 44.018", "N -2.299 3.304 44.088", "Ti -1.272 5.145 39.907", "N 2.490 8.087 39.914", "Ti -2.272 3.283 42.001", "N 1.547 6.181 41.914", "Ti 0.589 9.085 44.088", "N 0.589 4.263 44.076", "Ti -0.381 2.341 39.912", "N -4.165 9.104 39.673", "Ti 2.481 8.090 41.983", "N -5.184 7.148 41.913", "Ti 1.546 6.180 44.089", "N -6.149 5.225 44.077", "Ti -6.142 5.226 46.181", "N -2.302 8.113 46.146", "Ti -3.265 11.001 48.260", "N -3.265 6.190 48.271", "Ti -4.226 9.077 50.367", "N -4.226 4.264 50.373", "Ti -5.188 7.151 52.482", "N -1.338 10.038 52.482", "Ti -6.150 5.226 54.584", "N -2.300 8.113 54.584", "Ti -1.346 10.042 46.184", "N -1.339 5.227 46.161", "Ti -2.299 8.114 48.263", "N -2.303 3.304 48.284", "Ti -3.263 6.188 50.359", "N 0.586 9.075 50.373", "Ti -4.225 4.263 52.482", "N -0.376 7.151 52.482", "Ti -1.338 10.038 54.584", "N -1.338 5.226 54.584", "Ti -2.306 3.307 46.174", "N 1.550 6.188 46.165", "Ti 0.587 9.073 48.261", "N 0.589 4.264 48.280", "Ti -0.374 7.151 50.381", "N -0.375 2.339 50.373", "Ti -1.338 5.226 52.482", "N 2.512 8.113 52.482", "Ti -2.300 3.301 54.584", "N 1.549 6.188 54.584", "Ti 2.517 8.108 46.173", "N -5.186 7.152 46.142", "Ti 1.548 6.187 48.251", "N -6.147 5.226 48.279", "Ti 0.587 4.264 50.379", "N -3.262 11.000 50.373", "Ti -0.376 2.339 52.482", "N -4.225 9.076 52.482", "Ti 2.512 8.113 54.584", "N -5.188 7.151 54.584", "Ti -4.223 9.068 46.177", "N -4.225 4.265 46.152", "Ti -5.189 7.150 48.266", "N -1.340 10.038 48.279", "Ti -6.152 5.225 50.368", "N -2.301 8.113 50.373", "Ti -3.263 11.000 52.482", "N -3.263 6.188 52.482", "Ti -4.225 9.076 54.584", "N -4.225 4.264 54.584", "Ti -3.266 6.192 46.184", "N 0.586 9.075 46.175", "Ti -4.225 4.263 48.262", "N -0.379 7.150 48.282", "Ti -1.337 10.037 50.367", "N -1.339 5.226 50.372", "Ti -2.300 8.113 52.482", "N -2.300 3.301 52.482", "Ti -3.263 6.188 54.584", "N 0.587 9.076 54.584", "Ti -0.383 7.153 46.168", "N -0.375 2.338 46.175", "Ti -1.338 5.227 48.262", "N 2.513 8.112 48.284", "Ti -2.300 3.300 50.382", "N 1.549 6.188 50.369", "Ti 0.587 9.076 52.482", "N 0.587 4.263 52.482", "Ti -0.376 7.151 54.584", "N -0.376 2.339 54.584", "Ti 0.592 4.261 46.172", "N -3.265 10.998 46.151", "Ti -0.376 2.342 48.261", "N -4.224 9.073 48.274", "Ti 2.510 8.113 50.382", "N -5.187 7.150 50.374", "Ti 1.549 6.188 52.482", "N -6.150 5.226 52.482", "Ti 0.587 4.264 54.584", "N -3.263 11.000 54.584"], "doped": ["Si 1.914 4.133 7.694", "Si -3.861 3.785 8.979", "Si -3.860 5.713 10.340", "Si -1.935 1.897 11.701", "Si -1.934 3.821 13.062", "Si -3.858 11.514 14.424", "Si -0.007 1.889 15.786", "Si -1.932 9.586 17.149", "Si 1.914 7.982 7.693", "Si -3.861 7.634 8.979", "Si -3.860 9.562 10.340", "Si -1.935 5.747 11.701", "Si -1.934 7.671 13.062", "Si -0.008 3.815 14.424", "Si -0.007 5.739 15.786", "Si -5.781 5.736 17.148", "Si -1.936 4.133 7.694", "Si -3.861 11.484 8.979", "Si -0.010 1.863 10.340", "Si -1.934 9.596 11.700", "Si -5.783 3.821 13.062", "Si -0.008 7.665 14.424", "Si -0.007 9.589 15.786", "Si 1.918 5.736 17.148", "Si -1.936 7.982 7.693", "Si -0.011 3.785 8.980", "Si -0.010 5.713 10.340", "Si -5.784 5.747 11.701", "Si 1.916 3.821 13.062", "Si -3.858 3.815 14.424", "Si -3.857 5.739 15.786", "Si -1.932 1.887 17.148", "Si -5.786 4.133 7.694", "Si -0.011 7.634 8.979", "Si -0.010 9.563 10.339", "Si 1.915 5.747 11.701", "Si 1.916 7.671 13.062", "Si -3.858 7.665 14.424", "Si -3.857 9.589 15.786", "Si -1.932 5.736 17.148", "H 1.915 5.606 7.492", "H -5.786 7.416 6.321", "H -1.936 1.756 7.490", "H 1.914 7.415 6.321", "H -1.935 3.566 6.321", "H -1.937 5.606 7.491", "H -1.935 9.455 7.490", "H -1.936 7.415 6.321", "H -5.785 5.606 7.491", "H -5.785 3.566 6.321", "Si -5.781 3.811 18.511", "Si -0.006 7.657 19.873", "Si -0.005 9.581 21.235", "Si 1.921 5.729 22.597", "Si 1.922 7.653 23.959", "Si -3.853 7.649 25.324", "Si -3.854 9.573 26.686", "Si -1.919 5.713 28.042", "Si -1.927 7.631 29.404", "Si -0.009 3.790 30.791", "Si 1.919 3.811 18.511", "Si -3.855 3.807 19.872", "Si -3.854 5.731 21.234", "Si -1.930 1.880 22.598", "Si -1.929 3.802 23.962", "Si -3.852 11.498 25.322", "Si 0.001 1.873 26.684", "Si -1.930 9.566 28.049", "Si -5.769 3.791 29.410", "Si -0.004 7.649 30.769", "Si 1.918 7.660 18.511", "Si -3.855 7.657 19.873", "Si -3.855 9.581 21.234", "Si -1.930 5.728 22.598", "Si -1.930 7.653 23.958", "Si 0.000 3.798 25.320", "Si -0.001 5.724 26.676", "Si -5.776 5.724 28.054", "Si 1.911 3.807 29.412", "Si -3.837 3.786 30.771", "Si -1.931 3.811 18.510", "Si 3.843 7.658 19.873", "Si -0.005 1.883 21.235", "Si -1.930 9.578 22.596", "Si -5.779 3.803 23.958", "Si -0.005 7.651 25.318", "Si -0.006 9.572 26.682", "Si 1.917 5.727 28.045", "Si 1.920 7.654 29.404", "Si -3.857 7.633 30.757", "Si -1.931 7.660 18.511", "Si -0.006 3.808 19.873", "Si -0.005 5.731 21.236", "Si -5.779 5.728 22.596", "Si -5.776 7.651 23.958", "Si -3.856 3.801 25.323", "Si -3.852 5.724 26.688", "Si -1.928 1.872 28.038", "Si -1.919 3.788 29.406", "Si 3.849 7.647 30.760", "Si -0.020 5.732 32.135", "Si -5.773 5.648 33.551", "Si -5.770 7.596 34.840", "Si -3.789 3.651 36.255", "In -2.915 5.768 37.493", "Si 0.015 9.567 32.144", "Si 1.945 5.649 33.437", "Si 1.966 7.521 34.818", "Si -3.906 7.800 36.281", "Si -4.544 9.502 37.806", "Si -3.880 5.710 32.127", "Si -1.905 1.829 33.510", "Si -1.958 3.842 34.762", "Si 3.775 7.592 36.394", "Si -0.700 1.927 37.336", "Si -3.834 9.563 32.099", "Si -1.972 5.795 33.479", "Si -1.966 7.757 34.852", "Si -0.037 3.794 36.096", "Si -0.062 5.692 37.459", "Si 0.014 1.852 32.153", "Si -1.925 9.633 33.488", "Si -5.802 3.755 35.011", "Si 0.019 7.588 36.102", "Si -3.092 1.728 37.325", "Ti -3.221 11.107 39.927", "N -3.282 6.189 39.815", "Ti -4.259 9.107 41.874", "N -4.214 4.271 41.942", "Ti -5.173 7.159 44.017", "N -1.336 10.046 44.075", "Ti -2.204 8.151 39.938", "N -2.286 3.327 39.907", "Ti -3.227 6.198 41.933", "N 0.591 9.091 41.974", "Ti -4.230 4.271 44.047", "N -0.371 7.157 44.068", "Ti 0.592 9.108 39.881", "N 0.612 4.202 39.895", "Ti -0.339 7.160 41.964", "N -0.375 2.337 41.969", "Ti -1.340 5.235 44.068", "N 2.512 8.114 44.072", "Ti 1.434 6.206 39.754", "N -6.129 5.224 39.848", "Ti 0.582 4.289 41.958", "N -3.266 11.011 41.923", "Ti -0.368 2.336 44.075", "N -4.227 9.083 44.025", "Ti -5.244 7.064 39.935", "N -1.349 10.065 39.858", "Ti -6.178 5.248 41.966", "N -2.300 8.125 41.922", "Ti -3.263 10.999 44.031", "N -3.259 6.195 44.054", "Ti -4.206 4.210 39.955", "N -0.398 7.232 39.905", "Ti -1.326 10.024 41.969", "N -1.327 5.232 41.947", "Ti -2.306 8.125 44.026", "N -2.296 3.308 44.084", "Ti -1.305 5.204 39.875", "N 2.493 8.096 39.903", "Ti -2.262 3.289 41.989", "N 1.547 6.190 41.915", "Ti 0.588 9.089 44.076", "N 0.591 4.267 44.064", "Ti -0.390 2.364 39.876", "N -4.177 9.118 39.596", "Ti 2.480 8.106 41.954", "N -5.183 7.155 41.919", "Ti 1.556 6.186 44.084", "N -6.148 5.230 44.074", "Ti -6.142 5.227 46.180", "N -2.300 8.118 46.148", "Ti -3.261 11.002 48.260", "N -3.263 6.193 48.273", "Ti -4.225 9.079 50.364", "N -4.225 4.265 50.373", "Ti -5.188 7.151 52.482", "N -1.338 10.038 52.482", "Ti -6.150 5.226 54.584", "N -2.300 8.113 54.584", "Ti -1.344 10.046 46.177", "N -1.337 5.230 46.162", "Ti -2.298 8.114 48.260", "N -2.300 3.304 48.281", "Ti -3.262 6.189 50.368", "N 0.587 9.077 50.373", "Ti -4.225 4.263 52.482", "N -0.376 7.151 52.482", "Ti -1.338 10.038 54.584", "N -1.338 5.226 54.584", "Ti -2.304 3.308 46.172", "N 1.553 6.192 46.160", "Ti 0.587 9.075 48.261", "N 0.591 4.266 48.279", "Ti -0.373 7.152 50.380", "N -0.374 2.340 50.371", "Ti -1.338 5.226 52.482", "N 2.512 8.113 52.482", "Ti -2.300 3.301 54.584", "N 1.549 6.188 54.584", "Ti 2.521 8.114 46.170", "N -5.185 7.156 46.144", "Ti 1.548 6.189 48.246", "N -6.148 5.229 48.276", "Ti 0.587 4.266 50.380", "N -3.261 11.002 50.373", "Ti -0.376 2.339 52.482", "N -4.225 9.076 52.482", "Ti 2.512 8.113 54.584", "N -5.188 7.151 54.584", "Ti -4.222 9.077 46.179", "N -4.223 4.269 46.152", "Ti -5.186 7.153 48.262", "N -1.339 10.040 48.276", "Ti -6.151 5.227 50.365", "N -2.300 8.114 50.371", "Ti -3.263 11.000 52.482", "N -3.263 6.188 52.482", "Ti -4.225 9.076 54.584", "N -4.225 4.264 54.584", "Ti -3.265 6.196 46.173", "N 0.588 9.078 46.170", "Ti -4.222 4.268 48.260", "N -0.376 7.153 48.280", "Ti -1.336 10.039 50.366", "N -1.338 5.227 50.370", "Ti -2.300 8.113 52.482", "N -2.300 3.301 52.482", "Ti -3.263 6.188 54.584", "N 0.587 9.076 54.584", "Ti -0.378 7.157 46.165", "N -0.373 2.342 46.169", "Ti -1.337 5.230 48.257", "N 2.515 8.114 48.281", "Ti -2.298 3.301 50.379", "N 1.550 6.190 50.367", "Ti 0.587 9.076 52.482", "N 0.587 4.263 52.482", "Ti -0.376 7.151 54.584", "N -0.376 2.339 54.584", "Ti 0.593 4.264 46.164", "N -3.263 11.002 46.146", "Ti -0.374 2.346 48.258", "N -4.223 9.077 48.272", "Ti 2.510 8.114 50.378", "N -5.187 7.152 50.372", "Ti 1.549 6.188 52.482", "N -6.150 5.226 52.482", "Ti 0.587 4.264 54.584", "N -3.263 11.000 54.584"]}, "notes_on_the_results": {"warnings": ["On some of the other sites r²SCAN's Fermi level reaches a band edge, which limits their shifts."]}, "run_times": ["r²SCAN relaxation in our DFT code, 27 runs (253 atoms): 649 to 1,249 s each on 16 vCPUs (AMD EPYC).", "search of the dopant's sites with the learned potential PET-MAD (253 atoms): 1,005 s on 16 vCPUs (AMD EPYC).", "r²SCAN single point in our DFT code, 13 runs (253 to 506 atoms): 366 to 1,372 s each on 32 vCPUs (AMD EPYC).", "HSE06 single point in our DFT code, 8 runs (253 atoms): 324 to 432 s each on 32 vCPUs (AMD EPYC).", "r²SCAN single point in our DFT code, 8 runs (253 atoms): 117 to 182 s each on 16 vCPUs (AMD EPYC).", "r²SCAN relaxation in our DFT code, 3 runs (506 atoms): 919 to 1,114 s each on 32 vCPUs (AMD EPYC).", "run in our DFT code that needed a larger machine (506 atoms): 1,079 s on 32 vCPUs (AMD EPYC).", "run in our DFT code that needed a larger machine (506 atoms): 922 s on 60 vCPUs (Intel Xeon).", "r²SCAN single point in our DFT code (506 atoms): 763 s on 60 vCPUs (Intel Xeon).", "r²SCAN band edges of a bulk crystal in our DFT code, 2 runs (2 atoms): 5 s each on 16 vCPUs (AMD EPYC).", "HSE06 band edges of a bulk crystal in our DFT code (2 atoms): 7 s on 16 vCPUs (AMD EPYC)."]}